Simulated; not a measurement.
{"subject": "A step of wet etching: the Si–C bond of Si(OH)F₂–CH₂SiH₃, attacked in water by water, helped by ethylenediamine, with 3 further water molecules", "context": "The cluster is a free molecule that stands for one site of SiC or SiCO, with no lattice to hold it. The etchant is met in amine etchants and strippers. Clusters and etchants are crossed systematically, so this needn't be a workable etch, and one step's rate isn't a film's etch rate.", "cluster_smiles": "O[Si:1](F)(F)[CH2:2][SiH3]", "etchant_smiles": "[OH2:3].NCCN", "numbered_atoms": "1 is the centre, 2 leaves it, and 3 or an atom like it attacks. Protons on N, O, S and halogens are free to move, so the names are of the starting forms.", "total_charge": 0, "method": {"search": "A learned potential (OrbMol-v2), with a correction for the solvent that we fitted to DFT, searched at random for the complexes, intermediates and saddles, with protons passing directly or by way of the other molecules. It kept only paths on which the named etchant breaks the named bond, though a water may bind the centre too, and which leave the cluster's other bonds whole. So an attack by another of the molecules, on another bond or on a capping group may be faster. Most of that search ran on a quicker network that we taught to copy the potential, which then refined the lowest. All structures are closed shells, so no path by way of radicals, or of the solid's own electrons and holes, was searched.", "structures_and_vibrations": "B3LYP-D4 in PySCF, in a C-PCM continuum of water with SMD's radii (but at least 2 Å for metals), then converged the lowest candidates, followed each saddle downhill to both its ends by relaxations in short steps, and gave the vibrations, by differences of its forces. Its basis is def2-SVP on H to F, and def2-TZVP on heavier atoms without the main groups' f functions, with diffuse functions on N, chalcogens and halogens. Every structure, vibration and energy here is from DFT or beyond. ", "energies": "Final energies are single points by PySCF, in the def2-TZVPD basis with density fitting, in SMD's continuum of water at 25 °C, with SMD18's radii for Br and I and at least 2 Å for each metal. Elements past Kr have def2's scalar-relativistic core potentials, and there is no other relativity, no spin–orbit coupling and no counterpoise correction. The second continuum is C-PCM, with 1.2 times the van der Waals radii (1.32 Å for H, and at least 2.4 Å for metals) and no surface tensions. The values in a vacuum are on the same structures. There most ions with two or more negative charges don't bind their last electrons, which only the basis holds in. CCSD(T) is a composite estimate of its basis limit in a vacuum, with ωB97M-V's solvation energy added: Hartree–Fock in quadruple zeta, MP2's correlation extrapolated from triple and quadruple zeta (both by PySCF), and Psi4's DLPNO-CCSD(T) less its local MP2 in triple zeta, with its normal cut-offs, but for a tight one on pairs and looser ones on triples. The bases are jun-cc-pV(n+d)Z for H, B to F and Al to Cl, cc-pwCVnZ for the d block, and aug-cc-pwCVnZ less its highest diffuse shell for the heavier p block, with core potentials from Cu on. The d block's outer cores and the heavier p block's d shells are correlated, and other cores are frozen. On 14 small reactions of ours, the local approximation was 0.014 eV (0.6% of their mean size) from canonical CCSD(T) on average, and at most 0.04 eV (3%), and bound every complex a little too weakly.", "charges_and_bond_orders": "Charges, Wiberg's bond orders (both in intrinsic atomic orbitals) and frontier levels are ωB97M-V's in SMD. Atoms are numbered by their lines in that point's own structure, and angles are in degrees.", "free_energies": "A free energy adds to each method's energy the zero-point and thermal terms of a rigid rotor and harmonic oscillator, with Grimme's free-rotor entropy for soft modes, at 1 mol/L. Each state is the lowest arrangement that was found for it, with no symmetry number or entropy of conformers, so values are for one bond. Changes of conformer and of hydrogen bonds, the moves of protons away from an intermediate's centre or within the reactants' and products' complexes, and a metal's uptake of water are all taken to be fast.", "barriers_and_rates": "The barrier is the largest rise in free energy along the path, from the separate reactants, their complex, or any intermediate that is reached before that rise's top. B3LYP-D4, with estimated thermal terms, judges which minima off the path are so reached. But where such a minimum seemed deep enough to raise the barrier, and its way in lay within about 30 kJ/mol of that top, ωB97M-V at 25 °C settles it for all methods. Every method's barrier is along the path that is lowest by ωB97M-V, which needn't be its own lowest. Rates are Eyring's, with no tunnelling or recrossing. The continuum is that of pure water at 25 °C at every temperature, which is a rough stand-in for a hot or concentrated bath, and its own entropy is counted in the energy. Bringing molecules together costs a gas's entropy here, so a barrier from the separate reactants probably grows too fast with temperature, by roughly 15 kJ/mol in 100 K, and these rates give no reliable activation energy."}, "known_errors": "These calculations missed their check against measurements, in every method. On 31 measured rates of molecules in water, ωB97M-V's barriers are 13 kJ/mol (17%) off on average, which is over a hundredfold in rate. It orders 49 of 53 clearly different pairs of molecules' rates rightly, but its differences are about as far off as the measured ones are large. Against 19 etch rates of Si, Ge and their compounds, each taken as one site's barrier, it's 27 kJ/mol (30%) off, and orders only 16 of 21 clear pairs rightly, so it doesn't predict selectivities. Its 22 activation energies are 30 kJ/mol (51%) too low on average. No molecule tested an oxidation, fluoride's attack on Si, or any bond of Si or Ge but Si–O, and nothing tested HfO₂, ZrO₂, a low-k film or any III–V compound but AlN. Water's own path also runs in such a bath, so a barrier above water's doesn't mean that this etchant slows the step. In our own tests, three new searches in place of the one, with an earlier and less thorough way of following them up, moved 102 barriers by 4 kJ/mol (6%) on average, 13 of them by over 10, and by at most 26. Converging and vibrating the structures again in a triple-zeta basis on every atom moved 21 smaller cases' barriers by 1.2 kJ/mol (1.4%) on average, and by at most 4. The forces leave out the grid's response. Adding it, on a finer grid, moved 34 structures' free energies by 0.3 kJ/mol on average (0.4% of a typical barrier), and by at most 3.", "separate_reactants": {"about": "The zero of every level is the cluster alone at 1 mol/L, and the etchant together with its waters at 1 mol/L, each in the continuum.", "cluster": {"centre": "Si2", "centre's_charge": 1.97, "centre's_neighbours": [{"atoms": "Si2–C5", "group": "CH₂(Si), which leaves", "length_ang": 1.821, "bond_order": 0.82, "charge": -1.16}, {"atoms": "Si2–O1", "group": "OH", "length_ang": 1.62, "bond_order": 0.81, "charge": -0.9, "hydrogen_bonds_accepted": 0, "angle_from_the_leaving_atom": 112}, {"atoms": "Si2–F3", "group": "F", "length_ang": 1.612, "bond_order": 0.63, "charge": -0.58, "hydrogen_bonds_accepted": 0, "angle_from_the_leaving_atom": 111}, {"atoms": "Si2–F4", "group": "F", "length_ang": 1.612, "bond_order": 0.63, "charge": -0.58, "hydrogen_bonds_accepted": 0, "angle_from_the_leaving_atom": 111}], "highest_filled_eV": -11.476, "lowest_empty_eV": 0.779}, "etchant_with_its_waters": {"molecules": "C₂H₈N₂ + 4 H₂O", "highest_filled_eV": -9.673}}, "mechanism": "associative: the centre takes a new group, and the bond breaks afterwards", "lowest_path_found": [{"point": "the reactants' complex", "molecules": "Si₂CH₅OF₂⁻ + C₂H₉N₂⁺ + 4 H₂O", "free_energy_at_25_C_kJ_per_mol": {"ωB97M-V": -8.9, "PBE0-D3(BJ)": -16.2, "r²SCAN-D4": -13.8, "LC-ωPBE-D3(BJ)": -12.2, "ωB97M-V in C-PCM": -7.8}, "energy_without_thermal_terms_by_ωB97M-V_kJ_per_mol": -70.4, "centre": "Si2", "centre's_charge": 1.9, "centre's_neighbours": [{"atoms": "Si2–C5", "group": "CH₂(Si), which leaves", "length_ang": 1.844, "bond_order": 0.77, "charge": -1.15}, {"atoms": "Si2–O1", "group": "O", "length_ang": 1.576, "bond_order": 0.98, "charge": -1.04, "hydrogen_bonds_accepted": 3, "angle_from_the_leaving_atom": 118}, {"atoms": "Si2–F3", "group": "F", "length_ang": 1.631, "bond_order": 0.6, "charge": -0.6, "hydrogen_bonds_accepted": 0, "angle_from_the_leaving_atom": 107}, {"atoms": "Si2–F4", "group": "F", "length_ang": 1.631, "bond_order": 0.6, "charge": -0.6, "hydrogen_bonds_accepted": 0, "angle_from_the_leaving_atom": 108}]}, {"point": "saddle 1", "what": "Between the two ends of its descents, Si2–O12 forms and H32 moves from O12 to N8.", "unstable_mode_per_cm": "58i", "that_mode_mostly_changes": ["Si2–O12"], "free_energy_at_25_C_kJ_per_mol": {"ωB97M-V": 40.7, "PBE0-D3(BJ)": 44.5, "r²SCAN-D4": 41.7, "LC-ωPBE-D3(BJ)": 46.4, "ωB97M-V in C-PCM": 38.9}, "energy_without_thermal_terms_by_ωB97M-V_kJ_per_mol": -17.8, "centre": "Si2", "centre's_charge": 1.92, "centre's_neighbours": [{"atoms": "Si2–C5", "group": "CH₂(Si), which leaves", "length_ang": 1.837, "bond_order": 0.8, "charge": -1.14}, {"atoms": "Si2–O1", "group": "OH", "length_ang": 1.631, "bond_order": 0.79, "charge": -0.9, "hydrogen_bonds_accepted": 0, "angle_from_the_leaving_atom": 122}, {"atoms": "Si2–F3", "group": "F", "length_ang": 1.631, "bond_order": 0.59, "charge": -0.6, "hydrogen_bonds_accepted": 0, "angle_from_the_leaving_atom": 104}, {"atoms": "Si2–F4", "group": "F", "length_ang": 1.624, "bond_order": 0.6, "charge": -0.57, "hydrogen_bonds_accepted": 1, "angle_from_the_leaving_atom": 114}, {"atoms": "Si2–O12", "group": "OH₂", "length_ang": 2.578, "bond_order": 0.13, "charge": -0.82, "hydrogen_bonds_accepted": 0, "angle_from_the_leaving_atom": 83}]}, {"point": "intermediate 1", "what": "an adduct", "molecules": "Si₂CH₇O₂F₂⁻ + C₂H₉N₂⁺ + 3 H₂O", "free_energy_at_25_C_kJ_per_mol": {"ωB97M-V": -13.7, "PBE0-D3(BJ)": -12.3, "r²SCAN-D4": -17.3, "LC-ωPBE-D3(BJ)": -15.0, "ωB97M-V in C-PCM": -15.4}, "energy_without_thermal_terms_by_ωB97M-V_kJ_per_mol": -89.1, "centre": "Si2", "centre's_charge": 1.84, "centre's_neighbours": [{"atoms": "Si2–C5", "group": "CH₂(Si), which leaves", "length_ang": 1.877, "bond_order": 0.73, "charge": -1.12}, {"atoms": "Si2–O1", "group": "OH", "length_ang": 1.696, "bond_order": 0.68, "charge": -0.87, "hydrogen_bonds_accepted": 1, "angle_from_the_leaving_atom": 121}, {"atoms": "Si2–F3", "group": "F", "length_ang": 1.74, "bond_order": 0.47, "charge": -0.67, "hydrogen_bonds_accepted": 0, "angle_from_the_leaving_atom": 93}, {"atoms": "Si2–F4", "group": "F", "length_ang": 1.777, "bond_order": 0.42, "charge": -0.64, "hydrogen_bonds_accepted": 1, "angle_from_the_leaving_atom": 91}, {"atoms": "Si2–O13", "group": "OH", "length_ang": 1.675, "bond_order": 0.7, "charge": -0.9, "hydrogen_bonds_accepted": 1, "angle_from_the_leaving_atom": 119}]}, {"point": "saddle 2", "what": "Between the two ends of its descents, Si2–C5 breaks, H15 moves from N11 to C5 and H31 moves from O1 to N8.", "unstable_mode_per_cm": "196i", "that_mode_mostly_changes": ["Si2–C5", "C5–H15"], "free_energy_at_25_C_kJ_per_mol": {"ωB97M-V": 117.6, "PBE0-D3(BJ)": 115.0, "r²SCAN-D4": 104.2, "LC-ωPBE-D3(BJ)": 123.0, "ωB97M-V in C-PCM": 123.0}, "energy_without_thermal_terms_by_ωB97M-V_kJ_per_mol": 48.0, "centre": "Si2", "centre's_charge": 1.92, "centre's_neighbours": [{"atoms": "Si2–C5", "group": "CH₂(Si), which leaves", "length_ang": 2.763, "bond_order": 0.19, "charge": -1.21}, {"atoms": "Si2–O1", "group": "O", "length_ang": 1.587, "bond_order": 0.92, "charge": -1.04, "hydrogen_bonds_accepted": 3, "angle_from_the_leaving_atom": 89}, {"atoms": "Si2–F3", "group": "F", "length_ang": 1.632, "bond_order": 0.59, "charge": -0.59, "hydrogen_bonds_accepted": 0, "angle_from_the_leaving_atom": 81}, {"atoms": "Si2–F4", "group": "F", "length_ang": 1.662, "bond_order": 0.55, "charge": -0.63, "hydrogen_bonds_accepted": 0, "angle_from_the_leaving_atom": 169}, {"atoms": "Si2–O12", "group": "OH", "length_ang": 1.647, "bond_order": 0.75, "charge": -0.9, "hydrogen_bonds_accepted": 0, "angle_from_the_leaving_atom": 78}], "other_changing_bonds": [{"atoms": "C5–H15", "length_ang": 1.877, "bond_order": 0.12}, {"atoms": "N8–H31", "length_ang": 1.075, "bond_order": 0.7}, {"atoms": "N11–H15", "length_ang": 1.079, "bond_order": 0.72}]}, {"point": "the products' complex", "molecules": "SiHO₂F₂⁻ + C₂H₉N₂⁺ + SiCH₆ + 3 H₂O", "free_energy_at_25_C_kJ_per_mol": {"ωB97M-V": -88.9, "PBE0-D3(BJ)": -89.6, "r²SCAN-D4": -99.5, "LC-ωPBE-D3(BJ)": -88.1, "ωB97M-V in C-PCM": -86.9}, "energy_without_thermal_terms_by_ωB97M-V_kJ_per_mol": -153.5, "centre": "Si2", "centre's_charge": 1.98, "centre's_neighbours": [{"atoms": "Si2–C5", "group": "CH₃(Si), which leaves", "length_ang": 4.049, "bond_order": 0, "charge": -0.88}, {"atoms": "Si2–O1", "group": "O", "length_ang": 1.572, "bond_order": 0.96, "charge": -1.06, "hydrogen_bonds_accepted": 3}, {"atoms": "Si2–F3", "group": "F", "length_ang": 1.621, "bond_order": 0.6, "charge": -0.6, "hydrogen_bonds_accepted": 0}, {"atoms": "Si2–F4", "group": "F", "length_ang": 1.625, "bond_order": 0.6, "charge": -0.6, "hydrogen_bonds_accepted": 0}, {"atoms": "Si2–O12", "group": "OH", "length_ang": 1.616, "bond_order": 0.79, "charge": -0.96, "hydrogen_bonds_accepted": 0}]}], "barrier": {"at_25_C_kJ_per_mol": {"ωB97M-V": 131.3, "PBE0-D3(BJ)": 131.2, "r²SCAN-D4": 121.5, "LC-ωPBE-D3(BJ)": 138.0, "ωB97M-V in C-PCM": 138.4}, "range_over_the_methods_kJ_per_mol": 16.9, "that_range_as_percent_of_ωB97M-V's_barrier": 13, "by_ωB97M-V_it_runs": "from intermediate 1 to saddle 2", "its_parts_by_ωB97M-V_kJ_per_mol": {"energy_in_a_vacuum": 175.5, "the_continuum": -38.4, "zero_point_energy": -6.0, "thermal_enthalpy": -0.6, "minus_T_times_entropy": 0.8}, "the_same_rise_by_the_structures'_B3LYP-D4_kJ_per_mol": 134.2}, "rates": [{"celsius": 25, "barrier_by_ωB97M-V_kJ_per_mol": 131.3, "log10_of_the_rate_per_second_with_1_mol_per_L_of_etchant": {"ωB97M-V": -10.2, "PBE0-D3(BJ)": -10.2, "r²SCAN-D4": -8.5, "LC-ωPBE-D3(BJ)": -11.4, "ωB97M-V in C-PCM": -11.5}, "log10_of_the_dilute_rate_constant_from_the_separate_reactants_by_ωB97M-V_L_per_mol_s": -7.8}, {"celsius": 80, "barrier_by_ωB97M-V_kJ_per_mol": 131.2, "log10_of_the_rate_per_second_with_1_mol_per_L_of_etchant": {"ωB97M-V": -6.5, "PBE0-D3(BJ)": -6.8, "r²SCAN-D4": -5.1, "LC-ωPBE-D3(BJ)": -7.5, "ωB97M-V in C-PCM": -7.6}}], "another_path": {"mechanism": "associative: the centre takes a new group, and the bond breaks afterwards", "points": ["the reactants' complex", {"point": "saddle 3", "what": "Between the two ends of its descents, Si2–O13 forms and H23 moves from O13 to N8.", "unstable_mode_per_cm": "832i", "that_mode_mostly_changes": ["N8–H23", "O13–H23"], "free_energy_at_25_C_kJ_per_mol": {"ωB97M-V": 39.8, "PBE0-D3(BJ)": 32.3, "r²SCAN-D4": 25.4, "LC-ωPBE-D3(BJ)": 31.3, "ωB97M-V in C-PCM": 44.6}, "energy_without_thermal_terms_by_ωB97M-V_kJ_per_mol": -17.2, "centre": "Si2", "centre's_charge": 1.83, "centre's_neighbours": [{"atoms": "Si2–C5", "group": "CH₂(Si), which leaves", "length_ang": 1.883, "bond_order": 0.73, "charge": -1.12}, {"atoms": "Si2–O1", "group": "O", "length_ang": 1.618, "bond_order": 0.86, "charge": -1.02, "hydrogen_bonds_accepted": 3, "angle_from_the_leaving_atom": 125}, {"atoms": "Si2–F3", "group": "F", "length_ang": 1.661, "bond_order": 0.57, "charge": -0.61, "hydrogen_bonds_accepted": 0, "angle_from_the_leaving_atom": 115}, {"atoms": "Si2–F4", "group": "F", "length_ang": 1.736, "bond_order": 0.48, "charge": -0.67, "hydrogen_bonds_accepted": 0, "angle_from_the_leaving_atom": 92}, {"atoms": "Si2–O13", "group": "OH₂", "length_ang": 1.952, "bond_order": 0.38, "charge": -0.81, "hydrogen_bonds_accepted": 0, "angle_from_the_leaving_atom": 91}], "other_changing_bonds": [{"atoms": "N8–H23", "length_ang": 1.304, "bond_order": 0.42}, {"atoms": "O13–H23", "length_ang": 1.205, "bond_order": 0.43}]}, {"point": "intermediate 2", "what": "an adduct", "molecules": "Si₂CH₆O₂F₂²⁻ + C₂H₁₀N₂²⁺ + 3 H₂O", "free_energy_at_25_C_kJ_per_mol": {"ωB97M-V": 9.3, "PBE0-D3(BJ)": 9.4, "r²SCAN-D4": 1.2, "LC-ωPBE-D3(BJ)": 3.3, "ωB97M-V in C-PCM": 22.2}, "energy_without_thermal_terms_by_ωB97M-V_kJ_per_mol": -60.7, "centre": "Si2", "centre's_charge": 1.8, "centre's_neighbours": [{"atoms": "Si2–C5", "group": "CH₂(Si), which leaves", "length_ang": 1.885, "bond_order": 0.72, "charge": -1.12}, {"atoms": "Si2–O1", "group": "O", "length_ang": 1.629, "bond_order": 0.82, "charge": -1.02, "hydrogen_bonds_accepted": 3, "angle_from_the_leaving_atom": 119}, {"atoms": "Si2–F3", "group": "F", "length_ang": 1.753, "bond_order": 0.46, "charge": -0.68, "hydrogen_bonds_accepted": 0, "angle_from_the_leaving_atom": 92}, {"atoms": "Si2–F4", "group": "F", "length_ang": 1.89, "bond_order": 0.34, "charge": -0.62, "hydrogen_bonds_accepted": 2, "angle_from_the_leaving_atom": 89}, {"atoms": "Si2–O12", "group": "OH", "length_ang": 1.693, "bond_order": 0.7, "charge": -0.92, "hydrogen_bonds_accepted": 0, "angle_from_the_leaving_atom": 120}]}, {"point": "saddle 4", "what": "Between the two ends of its descents, Si2–C5 breaks and H32 moves from O12 to C5.", "unstable_mode_per_cm": "176i", "that_mode_mostly_changes": ["Si2–C5"], "free_energy_at_25_C_kJ_per_mol": {"ωB97M-V": 118.2, "PBE0-D3(BJ)": 112.0, "r²SCAN-D4": 104.3, "LC-ωPBE-D3(BJ)": 121.6, "ωB97M-V in C-PCM": 125.6}, "energy_without_thermal_terms_by_ωB97M-V_kJ_per_mol": 49.7, "centre": "Si2", "centre's_charge": 1.91, "centre's_neighbours": [{"atoms": "Si2–C5", "group": "CH₂(Si), which leaves", "length_ang": 2.616, "bond_order": 0.24, "charge": -1.21}, {"atoms": "Si2–O1", "group": "O", "length_ang": 1.593, "bond_order": 0.9, "charge": -1.04, "hydrogen_bonds_accepted": 3, "angle_from_the_leaving_atom": 91}, {"atoms": "Si2–F3", "group": "F", "length_ang": 1.676, "bond_order": 0.54, "charge": -0.64, "hydrogen_bonds_accepted": 0, "angle_from_the_leaving_atom": 168}, {"atoms": "Si2–F4", "group": "F", "length_ang": 1.635, "bond_order": 0.59, "charge": -0.6, "hydrogen_bonds_accepted": 0, "angle_from_the_leaving_atom": 80}, {"atoms": "Si2–O12", "group": "OH", "length_ang": 1.66, "bond_order": 0.73, "charge": -0.91, "hydrogen_bonds_accepted": 0, "angle_from_the_leaving_atom": 82}]}, "the products' complex"], "barrier_at_25_C_kJ_per_mol": {"ωB97M-V": 131.9, "PBE0-D3(BJ)": 128.2, "r²SCAN-D4": 121.5, "LC-ωPBE-D3(BJ)": 136.6, "ωB97M-V in C-PCM": 141.0}}, "net_reaction": {"about": "That bond's reaction with the neutral reagent, between separate molecules in the continuum with no explicit water, each at 1 mol/L but for water, which is pure. Against eight measured equilibria, ωB97M-V's net reactions are 28 kJ/mol (109%) too favourable for the four in which HF replaces a borate's OH, and 6 (47%) off on average for the rest.", "smiles": "O + O[Si](F)(F)C[SiH3] >> C[SiH3] + O[Si](O)(F)F", "free_energy_at_25_C_kJ_per_mol": {"ωB97M-V": -88.8, "PBE0-D3(BJ)": -83.5, "r²SCAN-D4": -93.7, "LC-ωPBE-D3(BJ)": -82.4, "CCSD(T)": -90.6, "ωB97M-V in C-PCM": -95.6}, "energy_without_thermal_terms_by_ωB97M-V_kJ_per_mol": -73.1}, "other_saddles_or_held_points": {"about": "These are the structures' own B3LYP-D4 energies, with no thermal terms, above the reactants' complex. None is on the paths above.", "list": [{"between": ["the reactants' complex", "an adduct"], "is_a_saddle": true, "energy_kJ_per_mol": 60.7, "changing_bonds_ang": ["O–H 1.03", "Si–O 2.24"]}, {"between": ["an adduct", "an adduct"], "is_a_saddle": true, "energy_kJ_per_mol": 79.4, "changing_bonds_ang": ["N–H 1.34", "O–H 1.17"]}, {"between": ["an adduct", "an adduct"], "is_a_saddle": true, "energy_kJ_per_mol": 85.9, "changing_bonds_ang": ["O–H 1.25", "N–H 1.25"]}, {"between": ["intermediate 1", "an adduct"], "is_a_saddle": true, "energy_kJ_per_mol": 86.8, "changing_bonds_ang": ["Si–O 2.19", "O–H 1.38", "O–H 1.56", "N–H 1.09", "O–H 1.09"]}, {"between": ["intermediate 2", "an adduct"], "is_a_saddle": true, "energy_kJ_per_mol": 89.9, "changing_bonds_ang": ["N–H 1.42", "O–H 1.18", "O–H 1.24", "O–H 1.12"]}, {"between": ["the reactants' complex", "an adduct"], "is_a_saddle": true, "energy_kJ_per_mol": 95.6, "changing_bonds_ang": ["Si–O 2.00"]}, {"between": ["the products' complex", "an adduct"], "is_a_saddle": true, "energy_kJ_per_mol": 161.4, "changing_bonds_ang": ["O–H 1.02", "Si–C 2.73", "C–H 1.84"]}]}, "starts_in_the_search": 8147, "series": ["Si–CH₂SiH₃, with OH or F on the centre, in which what changes is the number of F groups on the centre", "Si(OH)F₂–CH₂SiH₃ with each etchant"], "structures_ang": {"the separate cluster": ["O -2.133 -0.373 -1.530", "Si -1.218 0.187 -0.316", "F -1.182 1.797 -0.374", "F -1.950 -0.107 1.090", "C 0.461 -0.518 -0.341", "Si 1.703 0.136 0.915", "H -3.053 -0.086 -1.651", "H 0.880 -0.361 -1.351", "H 0.367 -1.610 -0.201", "H 1.187 -0.039 2.296", "H 1.958 1.580 0.682", "H 2.980 -0.606 0.781"], "the reactants' complex": ["O 1.070 1.079 -0.493", "Si 2.067 1.278 0.711", "F 3.529 1.780 0.190", "F 1.609 2.547 1.628", "C 2.358 -0.149 1.843", "Si 2.982 -1.740 1.072", "O -1.594 -1.582 -2.347", "N -1.900 -2.448 0.282", "C -1.383 -1.469 1.248", "C -1.998 -0.091 1.057", "N -1.601 0.537 -0.230", "O 0.194 3.269 -1.756", "O 1.086 -0.744 -2.442", "O -2.383 3.238 -0.838", "H -1.848 -0.052 -1.043", "H 3.080 0.162 2.620", "H 1.408 -0.372 2.360", "H 4.265 -1.514 0.357", "H 1.999 -2.280 0.098", "H 3.209 -2.770 2.119", "H -1.685 -1.990 -1.439", "H -0.642 -1.341 -2.419", "H -1.418 -3.341 0.404", "H 1.133 -0.079 -1.699", "H -1.568 -1.768 2.295", "H -0.292 -1.402 1.120", "H -3.097 -0.145 1.085", "H -1.667 0.579 1.863", "H -2.044 1.469 -0.361", "H 0.268 3.116 -2.710", "H -2.890 -2.633 0.464", "H -1.463 3.347 -1.192", "H 0.559 2.443 -1.326", "H 1.653 -1.475 -2.155", "H -0.557 0.697 -0.280", "H -2.436 3.843 -0.083"], "saddle 1": ["O 0.950 -3.519 -0.847", "Si -0.530 -2.834 -0.855", "F -1.434 -4.180 -1.038", "F -1.051 -2.398 0.620", "C -1.097 -1.735 -2.214", "Si -2.885 -1.155 -2.168", "O 2.331 -0.824 2.144", "N -0.751 1.168 0.239", "C -0.684 2.255 -0.747", "C 0.736 2.770 -0.943", "N 1.277 3.374 0.287", "O 1.010 -0.836 -0.323", "O 0.216 -2.332 3.204", "O 1.683 1.829 2.519", "H 1.688 -2.894 -0.771", "H -0.448 -0.852 -2.297", "H -0.975 -2.317 -3.146", "H -3.815 -2.312 -2.176", "H -3.165 -0.316 -3.360", "H -3.158 -0.348 -0.953", "H 1.635 -1.337 2.611", "H 2.118 0.125 2.317", "H -0.544 1.520 1.175", "H -1.699 0.793 0.283", "H -1.343 3.104 -0.478", "H -1.045 1.864 -1.712", "H 0.727 3.488 -1.784", "H 1.395 1.935 -1.232", "H 0.709 4.182 0.554", "H 2.213 3.744 0.104", "H 1.528 -0.902 0.512", "H 0.359 -0.086 -0.132", "H 0.468 -3.222 3.494", "H -0.268 -2.471 2.371", "H 1.534 2.387 1.688", "H 2.315 2.333 3.054"], "intermediate 1": ["O -1.711 1.650 1.353", "Si -1.891 0.165 0.553", "F -2.711 -0.471 1.950", "F -0.970 0.890 -0.782", "C -3.356 -0.145 -0.580", "Si -3.275 -1.786 -1.465", "O 2.369 1.215 1.908", "N 1.761 1.165 -0.839", "C 2.515 0.221 -1.708", "C 2.443 -1.211 -1.207", "N 1.069 -1.728 -1.205", "O 0.466 3.224 1.735", "O -0.721 -1.020 0.727", "O 0.952 -0.977 2.837", "H 1.906 2.133 -1.145", "H -4.297 -0.127 -0.006", "H -3.416 0.640 -1.352", "H -2.043 -1.902 -2.290", "H -3.283 -2.924 -0.507", "H -4.436 -1.973 -2.381", "H 2.069 1.110 0.165", "H 1.734 1.968 1.969", "H 0.274 -1.020 2.111", "H 0.732 0.997 -0.855", "H 2.103 0.304 -2.725", "H 3.561 0.554 -1.730", "H 3.119 -1.807 -1.846", "H 2.837 -1.265 -0.179", "H 1.076 -2.716 -0.944", "H -2.142 1.649 2.221", "H 0.648 3.717 0.921", "H -0.328 2.668 1.526", "H 0.676 -1.691 -2.149", "H -0.064 -1.156 -0.023", "H 1.886 0.447 2.297", "H 0.448 -0.796 3.645"], "saddle 2": ["O -0.809 1.173 -0.059", "Si -0.675 1.554 1.476", "F 0.846 1.787 2.019", "F -1.068 3.169 1.494", "C 0.015 -1.071 1.995", "Si 0.973 -1.085 3.552", "O -2.931 1.679 -1.549", "N -0.554 -1.154 -1.300", "C 0.776 -1.152 -1.960", "C 1.934 -1.296 -0.987", "N 1.981 -0.204 0.022", "O -1.774 1.143 2.632", "O -2.721 -0.587 -3.064", "O 1.228 2.198 -1.442", "H 1.179 -0.306 0.738", "H -1.048 -1.329 2.163", "H 0.386 -1.904 1.365", "H 1.038 -2.354 4.364", "H 2.413 -0.764 3.292", "H 0.495 -0.063 4.535", "H -2.127 1.556 -0.961", "H -2.786 2.518 -2.011", "H -0.697 -1.995 -0.730", "H -1.315 -1.106 -2.012", "H 0.854 -0.216 -2.528", "H 0.817 -1.989 -2.669", "H 1.878 -2.249 -0.442", "H 2.870 -1.280 -1.559", "H 1.920 0.729 -0.432", "H 2.859 -0.242 0.551", "H -0.681 -0.281 -0.686", "H -1.794 0.199 2.843", "H -2.450 -0.363 -3.966", "H -2.844 0.285 -2.606", "H 1.427 3.080 -1.094", "H 0.386 1.921 -0.983"], "the products' complex": ["O -1.011 1.440 0.100", "Si -0.398 2.034 1.420", "F -1.355 1.819 2.710", "F -0.319 3.656 1.363", "C -1.028 -1.924 2.001", "Si 0.600 -2.009 2.916", "O -1.158 2.373 -2.393", "N 0.120 -0.651 -1.222", "C 1.433 -0.459 -1.891", "C 2.613 -0.494 -0.934", "N 2.707 0.704 -0.084", "O 1.055 1.472 1.850", "O -3.260 0.042 -0.247", "O -2.242 -0.180 -2.859", "H -1.179 -0.926 1.563", "H -1.869 -2.135 2.680", "H -1.049 -2.662 1.182", "H 1.746 -1.743 2.009", "H 0.647 -1.026 4.030", "H 0.796 -3.363 3.503", "H -1.781 3.114 -2.433", "H -1.103 2.127 -1.428", "H 0.107 -1.511 -0.663", "H -0.647 -0.716 -1.922", "H 1.388 0.496 -2.433", "H 1.544 -1.266 -2.628", "H 2.537 -1.380 -0.284", "H 3.520 -0.622 -1.550", "H 2.818 1.534 -0.674", "H 3.564 0.649 0.472", "H -0.173 0.157 -0.604", "H 1.649 1.116 1.089", "H -3.176 -0.766 0.281", "H -2.439 0.568 -0.036", "H -2.738 -0.217 -2.009", "H -1.918 0.749 -2.877"], "saddle 3": ["O -0.354 1.044 -0.067", "Si 0.777 1.761 0.841", "F 1.779 2.897 0.159", "F -0.262 3.047 1.372", "C 1.219 1.289 2.610", "Si 0.127 -0.009 3.386", "O -1.754 2.501 -1.757", "N 1.624 -1.992 0.135", "C 0.243 -2.344 -0.258", "C -0.062 -1.999 -1.707", "N 0.186 -0.568 -2.024", "O -2.708 0.043 0.610", "O 2.075 0.477 0.154", "O -1.678 0.717 -3.823", "H 2.307 -2.462 -0.468", "H 1.143 2.184 3.251", "H 2.254 0.918 2.681", "H 0.237 -1.316 2.687", "H -1.306 0.392 3.363", "H 0.495 -0.242 4.810", "H -1.232 1.992 -1.060", "H -2.626 2.650 -1.363", "H 1.862 -0.709 0.155", "H 1.805 -2.324 1.086", "H 0.067 -3.422 -0.122", "H -0.440 -1.805 0.413", "H 0.533 -2.617 -2.396", "H -1.124 -2.208 -1.895", "H 1.163 -0.405 -2.282", "H -0.036 0.103 -1.175", "H -2.749 -0.024 1.574", "H -1.806 0.437 0.420", "H -0.407 -0.248 -2.814", "H 2.974 0.608 0.490", "H -1.803 1.389 -3.104", "H -2.523 0.247 -3.879"], "intermediate 2": ["O 1.054 0.127 0.294", "Si 1.087 -1.501 0.266", "F 2.632 -1.638 1.083", "F -0.514 -1.523 -0.738", "C 0.203 -2.460 1.626", "Si -0.260 -1.403 3.091", "O 2.320 1.595 2.053", "N 0.963 1.518 -1.949", "C -0.042 2.579 -1.668", "C -1.341 1.996 -1.138", "N -1.202 1.443 0.235", "O 1.720 -2.310 -1.080", "O -0.341 -0.679 -3.267", "O -2.949 -0.867 0.116", "H -0.293 0.835 0.328", "H 0.867 -3.256 2.004", "H -0.716 -2.941 1.256", "H -0.926 -2.203 4.158", "H 0.933 -0.764 3.710", "H -1.203 -0.315 2.719", "H 2.171 1.176 2.913", "H 1.853 0.989 1.394", "H 1.163 0.941 -1.058", "H 1.837 1.919 -2.304", "H 0.400 3.284 -0.949", "H -0.248 3.119 -2.601", "H -1.695 1.185 -1.788", "H -2.108 2.782 -1.125", "H -1.161 2.188 0.938", "H 2.654 -2.527 -0.951", "H 0.601 0.835 -2.647", "H -3.167 -1.346 0.928", "H 0.196 -1.307 -3.771", "H -0.409 -1.069 -2.362", "H -2.003 0.823 0.450", "H -2.075 -1.227 -0.167"], "saddle 4": ["O -1.040 0.965 0.269", "Si -1.111 1.082 1.856", "F -2.019 2.481 2.026", "F -2.236 0.156 2.598", "C 0.243 -1.141 2.117", "Si 1.786 -1.626 2.981", "O -2.845 -0.390 -3.024", "N -0.618 -1.055 -1.370", "C 0.672 -0.814 -2.060", "C 1.877 -0.916 -1.143", "N 1.883 0.113 -0.066", "O 0.112 1.660 2.818", "O -3.121 1.640 -1.223", "O 0.693 2.571 -0.918", "H 1.194 -0.119 0.706", "H -0.577 -1.378 2.815", "H 0.093 -1.805 1.245", "H 2.994 -1.514 2.102", "H 2.062 -0.725 4.146", "H 1.880 -3.012 3.557", "H -2.993 0.409 -2.454", "H -2.581 -0.040 -3.888", "H -0.651 -1.986 -0.941", "H -1.409 -0.976 -2.046", "H 0.615 0.182 -2.521", "H 0.786 -1.556 -2.861", "H 1.932 -1.903 -0.662", "H 2.783 -0.776 -1.748", "H 1.647 1.061 -0.434", "H 2.810 0.164 0.370", "H -0.804 -0.306 -0.615", "H 0.783 0.968 2.924", "H -2.967 2.537 -1.552", "H -2.341 1.440 -0.623", "H 0.526 2.562 -1.872", "H -0.058 2.047 -0.512"]}, "run_times": ["search by a learned potential (OrbMol-v2) plus a model of solvation (36 atoms): 822 s on 32 vCPUs (AMD EPYC).", "convergence of saddles, with the descents to their ends, by B3LYP-D4 in C-PCM water, in PySCF, 11 runs (36 atoms): 119 to 2,161 s each on 16 vCPUs (AMD EPYC, Intel Xeon).", "relaxation of the lowest candidates by B3LYP-D4 in C-PCM water, in PySCF, 4 runs (36 atoms): 585 to 907 s each on 16 vCPUs (AMD EPYC, Intel Xeon).", "vibrations by B3LYP-D4 in C-PCM water, in PySCF, 8 runs (36 atoms): 1,101 to 1,651 s each on 32 vCPUs (AMD EPYC, Intel Xeon).", "def2-TZVPD single points in PySCF, in four functionals in SMD water, and in ωB97M-V also in C-PCM and a vacuum, 10 runs (36 atoms): 864 to 1,226 s each on 8 vCPUs (AMD EPYC, Intel Xeon).", "search by a learned potential (OrbMol-v2) plus a model of solvation, 2 runs (12 to 24 atoms): 79 to 1,442 s each on 16 vCPUs (AMD EPYC).", "relaxation of the lowest candidates by B3LYP-D4 in C-PCM water, in PySCF, 4 runs (3 to 12 atoms): 17 to 158 s each on 4 vCPUs (AMD EPYC, Intel Xeon).", "vibrations by B3LYP-D4 in C-PCM water, in PySCF, 4 runs (3 to 12 atoms): 7 to 220 s each on 4 vCPUs (AMD EPYC, Intel Xeon).", "relaxation of the lowest candidates by B3LYP-D4 in C-PCM water, in PySCF (24 atoms): 288 s on 8 vCPUs (Intel Xeon).", "vibrations by B3LYP-D4 in C-PCM water, in PySCF (24 atoms): 399 s on 16 vCPUs (AMD EPYC).", "search by a learned potential (OrbMol-v2) plus a model of solvation, 3 runs (3 to 8 atoms): 10 to 118 s each on 4 vCPUs (AMD EPYC, Intel Xeon).", "def2-TZVPD single points in PySCF, in four functionals in SMD water, and in ωB97M-V also in C-PCM and a vacuum, 5 runs (3 to 24 atoms): 18 to 461 s each on 4 vCPUs (AMD EPYC, Intel Xeon)."]}